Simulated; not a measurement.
{"formula": "Ca(N2H4)2(BH4)2", "space_group": "C2/m", "property": "band gap", "method": {"name": "HSE06, without phonons or spin–orbit coupling, but for the values that name the coupling", "program": "dft"}, "notes": ["HSE06's band edges were sought on its k-mesh, at points where the ground state's bands lie at or near their edges, and where its own levels pointed to a narrower gap. So a place that symmetry doesn't fix is usually taken from those bands, and is only rough.", "Coordinates of k are in the reciprocal axes of the conventional cell."], "structure": {"cell": {"a": 9.799, "b": 8.539, "c": 4.561, "beta": 109.42}, "sites": [["Ca", "2a", 0, 0, 0], ["B", "4i", 0.2877, 0, 0.0165], ["N", "8j", 0.0479, 0.2095, 0.4087], ["H", "4i", 0.2923, 0, 0.7516], ["H", "4i", 0.4087, 0, 0.2072], ["H", "8j", 0.0456, 0.3181, 0.3124], ["H", "8j", 0.1493, 0.1949, 0.5643], ["H", "8j", 0.224, 0.118, 0.0556]], "relaxed_in": "r²SCAN+rVV10", "starting_structure": "a calculated one from the Materials Cloud three-dimensional crystals database, as copied in the data set Massive Atomic Diversity"}, "values": {"band_gap_eV": 7.24, "gap_type": "indirect", "valence_top_at": "near k = (0.29, 0, −0.33)", "conduction_bottom_at": "zone-boundary point k = (0, 0, 0.5)", "least_direct_gap_eV": 7.32, "least_direct_gap_at": "zone-boundary point k = (0, 0, 0.5)", "band_gap_with_spin_orbit_eV": 7.24}, "ground_state": {"method": "r²SCAN+rVV10", "program": "dft", "energy_above_hull_meV_per_atom": 180, "band_gap_eV": 6.18, "magnetic_order": "none"}, "notes_on_the_results": {"notes": ["Spin–orbit coupling doesn't change the gap in r²SCAN on this structure, and so is taken not to change HSE06's."], "on_the_method": {"known_error": "In our tests on 19 crystals other than halides to which it gave over 6 eV, HSE06 missed the measured gap, mostly an edge of absorption, by 0.65 eV on average, and was usually too narrow."}}, "run_times": {"this_property": ["HSE06 single point with band energies (23 atoms, 36 k-points, bands at 9 k-points): 9 s on 16 vCPUs (AMD EPYC).", "r²SCAN single point (23 atoms, 60 k-points): 8 s on 4 vCPUs (AMD EPYC).", "r²SCAN single point (23 atoms, 256 k-points): 5 s on 16 vCPUs (AMD EPYC).", "r²SCAN single point with band energies, 3 runs (23 atoms, 60 k-points): from 4 s (bands at 61 k-points) to 8 s (bands at 106 k-points) on 16 vCPUs (AMD EPYC), summing to 19 s.", "r²SCAN+SOC single point with band energies (23 atoms, 60 k-points, with a search for the band edges over many further k-points): 9 s on 16 vCPUs (AMD EPYC).", "Together these used 12 vCPU-minutes.", "Of these, the runs added for a study of the band edges with spin–orbit coupling (methods run: r²SCAN, r²SCAN+SOC) used 9.3 vCPU-minutes.", "A calculation may also rest on runs that weren't added for it."]}}